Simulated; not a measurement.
{"formula": "Na2AgGdBr6", "space_group": "C2", "property": "band gap", "method": {"name": "HSE06, without phonons or spin–orbit coupling", "program": "dft", "known_error": "In our tests on ten ionic halides to which it gave 4 to 6 eV, HSE06 was 1.1 to 2.6 eV narrower than the measured band gap."}, "notes": ["The least direct gap is taken within one spin.", "HSE06 with spin–orbit coupling isn't set up here for magnets.", "Coordinates of k are in the reciprocal axes of the conventional cell.", "The remaining notes are on the crystal's structure and ground state.", "r²SCAN+rVV10 can choose the wrong magnetic order, or give one to a crystal that really has none."], "caution": "The crystal's structure or ground state is in some doubt; see the notes after the results.", "values": {"band_gap_eV": 4.35, "gap_type": "indirect", "valence_top_at": "zone-boundary point k = (0, 1, 0)", "conduction_bottom_at": "Γ", "least_direct_gap_eV": 4.44, "least_direct_gap_at": "zone-boundary point k = (0, 1, 0)", "band_gap_with_spin_orbit_eV": null}, "structure": {"cell": {"a": 7.114, "b": 12.34, "c": 7.184, "beta": 110.35}, "sites": [["Na", "2a", 0, 0, 0], ["Na", "2b", 0, 0.8382, 0.5], ["Ag", "2a", 0, 0.3354, 0], ["Gd", "2a", 0, 0.6665, 0], ["Br", "4c", 0.2444, 0.8278, 0.247], ["Br", "4c", 0.2442, 0.503, 0.2426], ["Br", "4c", 0.2438, 0.6702, 0.761]], "relaxed_in": "r²SCAN+rVV10", "starting_structure": "a calculated one, made by putting other elements into a structure from the Materials Project or the Crystallography Open Database and relaxing it with the learned potential PET-OMat"}, "ground_state": {"method": "r²SCAN+rVV10", "program": "dft", "energy_above_hull_meV_per_atom": 21, "band_gap_eV": 2.54, "magnetic_order": "ferromagnetic", "kind_of_order_is_decided_in_this_method": false}, "notes_on_the_results": {"notes": ["Both edges belong to the majority spin.", "The remaining notes are on the crystal's structure and ground state.", "The magnetic order is undecided, since the lowest states are too close to rank with confidence. The spins lie 7.1 Å or more apart and hardly couple, so they would be paramagnetic at all but the lowest temperatures."]}, "run_times": {"this_property": ["HSE06 single point with band energies (10 atoms, 3×3×3 k-mesh, bands at 7 k-points, spin-polarised): 31 s on 16 vCPUs (AMD EPYC)."]}}